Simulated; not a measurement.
{"formula": "Ba5Sb3F", "space_group": "I4/mcm", "property": "surface energy and band edges", "of": {"face": "(1 1 2)", "termination": "half a plane of Ba2F2, with Ba at 0.46 Å beneath it as cut"}, "method": {"name": "r²SCAN+rVV10 on a slab, with HSE06 for the band edges that are marked so", "program": "dft", "known_error": "In our tests on ten faces, ionisation energies were on average 0.4 eV off in HSE06 and 0.8 in r²SCAN, and up to 1.1 and 1.7 too low (MgO), and seven faces' affinities 0.3 and 0.4 eV off on average, and up to 0.9 and 1.2; the surface energy is untested."}, "notes": ["The cut leaves half of one plane on each side, and a face that ends in a whole plane can have very different values.", "The slab is bare and stoichiometric. A learned potential (PET-OMat) chose its cut and starting positions, from which r²SCAN+rVV10 relaxed it, with its middle held. A reconstruction may have been missed.", "The remaining notes are on the crystal's structure and ground state.", "Without spin–orbit coupling, a narrow gap in r²SCAN+rVV10 of a compound of Sb, Te, Hg or Tl can be too wide as well as too narrow.", "With spin–orbit coupling a gap in r²SCAN+rVV10 is usually too narrow, so it needn't be nearer the real one than the gap without."], "structure": {"cell": {"a": 9.401, "c": 15.391}, "sites": [["Ba", "4c", 0, 0, 0], ["Ba", "16l", 0.1532, 0.6532, 0.1426], ["Sb", "4a", 0, 0, 0.25], ["Sb", "8h", 0.3488, 0.8488, 0], ["F", "4b", 0, 0.5, 0.25]], "relaxed_in": "r²SCAN+rVV10", "starting_structure": "a guess, made by putting other elements into another crystal's structure, and relaxing or resizing it with learned potentials", "slab": {"atoms": 72, "thickness_A": 20.1, "surface_cell": {"a": 10.17, "b": 13.29, "gamma": 90.0}}}, "values": {"surface_energy_J_per_m2": 0.57, "ionisation_energy_eV": 2.33, "electron_affinity_eV": 1.45, "ionisation_energy_hse06_eV": 2.39, "electron_affinity_hse06_eV": 1.26, "gap_at_face_eV": 0.88, "tensile_surface_stress_averaged_over_directions_N_per_m": 0.4, "outer_atoms_move_out_from_slab_middle_A": {"Ba": -0.4, "F": -0.2}}, "ground_state": {"method": "r²SCAN+rVV10", "program": "dft", "energy_above_hull_meV_per_atom": 0, "magnetic_order": "none"}, "notes_on_the_results": {"notes": ["The cut breaks 11.8 Ba–Sb (3.40 to 3.93 Å) and 1.5 Ba–F (2.62 Å) bonds per nm², besides 7.4 Ba–Ba (4.07 to 4.19 Å) contacts, for the two new faces together.", "The values leave out spin–orbit coupling, which takes the crystal's gap from 0.88 to 0.72 eV, and can move both band edges."]}, "run_times": {"this_property": ["The learned potential PET-OMat, first guess at the structure, which DFT may not use (18 atoms): 7 s on 4 vCPUs (AMD EPYC).", "The learned potential PET-OMat, screening and relaxations of candidate slabs, 3 runs (at most 128 atoms): from 66 s (1 face) to 7.4 min (13 faces) on 16 vCPUs (AMD EPYC), summing to 11 min.", "r²SCAN+rVV10 single point, 13 runs: from 15 s (36 atoms, 9 k-points, cell with vacuum) to 7.4 min (54 atoms, 36 k-points, cell with vacuum) on 16 vCPUs, summing to 22 min.", "r²SCAN+rVV10 single point, 3 runs (18 atoms): from 46 s (45 k-points) to 72 s (63 k-points) on 4 vCPUs (Intel Xeon), summing to 2.8 min.", "r²SCAN+rVV10 relaxation in a fixed cell, 6 runs (cell with vacuum): from 48 s (54 atoms, 9 k-points, 5 steps) to 3.6 min (72 atoms, 6 k-points, 5 steps) on 16 vCPUs (Intel Xeon), summing to 13 min.", "r²SCAN+rVV10 single point with band energies, 2 runs (9 k-points, cell with vacuum): 1.8 min (54 atoms, bands at 14 k-points) and 8.0 min (72 atoms, bands at 12 k-points) on 16 vCPUs (Intel Xeon).", "r²SCAN+rVV10 single point with band energies (18 atoms, 3×3×3 k-mesh, bands at 1 k-point): 18 s on 4 vCPUs (Intel Xeon).", "HSE06 single point with band energies (18 atoms, 3×3×3 k-mesh, bands at 6 k-points): 25 s on 32 vCPUs (Intel Xeon).", "HSE06 single point, 2 runs (4 k-points, cell with vacuum): 1.7 min (36 atoms) and 7.6 min (54 atoms) on 16 vCPUs (Intel Xeon).", "Together these used 18 vCPU-hours.", "These runs were for 5 cuts of its faces together."]}}